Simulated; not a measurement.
{"step": "IrH(PF3)4* → Ir(PF3)4* + H*", "covered_by": "N*, 6 in the cell, or 3.7 a nm²", "face": "Ir(111)", "about": "Part of a network of reactions for the thermal atomic layer deposition of Ir on itself. The slab was cut from the crystal at rev-vdW-DF2's lattice (a = 3.859 Å), and is 11.1 Å thick, with its lowest 67% of atoms held. In rev-vdW-DF2's tests of this slab with Cl, CO and an adatom, a finer k-mesh than the energies' moved an energy of adsorption by up to 0.02 eV (1.0%), a wider cell (where the site was the same) by 0.05 eV (2.3%), and more held layers by 0.06 eV (2.9%), where the percentages are of those energies' mean size.", "method": "Plane-wave PAW DFT in our DFT code. rev-vdW-DF2 made the structures and vibrations, from starts that learned potentials proposed, and r²SCAN+rVV10, optB88-vdW and RPBE are single points on those structures. optB88-vdW is close kin to rev-vdW-DF2, so their agreement shows little. RPBE has no dispersion, so it binds large fragments too weakly, to the slab and to each other. A star marks what is adsorbed. Energies are electronic, with no zero-point energy unless they say so. PET-MAD ran with D3 dispersion. The slab is Ir150, with its lowest 100 atoms held, in a cell of 1.61 nm² by 32.5 Å, with a dipole correction. Its k-mesh is 2×2 shifted for structures and 3×3 shifted for energies, which are extrapolated from a Gaussian smearing of 0.2 eV. Each energy had a search for lower electronic states. rev-vdW-DF2's also tested for a magnet, and the other methods have spin only where it found one. In a bond or a structure the slab's atoms are marked (s) and the layer's (l), and z is from the slab's highest atom under the layer alone. Atoms count as bonded within 1.22 times the sum of their covalent radii plus 0.1 Å, and hollows of different stacking aren't told apart. Wavenumbers are with the slab held still, so by the reduced mass the stretch of a bond to one of its atoms is too low, by up to about half where that atom is much the lighter. The layer is held still too, so the stretch of a heavy atom's bond to one of its light atoms can be several times too low. The layer's copies are spectators, and whatever the equation names is added to them. Every structure has that same count, which stay whole on the slab but are arranged anew, and its energy is taken against the layer alone, as its own search arranged it, which needn't be the lowest way. What is added can squeeze the spectators into the rest of a small cell, which can cost more than on a wide face at this coverage. Only a metal atom that is added, bare or in a complex, may bond to spectators, and not if one of its ligands is their like. Any other bond to one counts as another species, and so as another step. Whether such a layer would form, or last at a process's temperature, isn't tested here. Each reactant and product is at its lowest found, in a cell of its own with the whole layer. But IrH(PF3)4* was sought by landing the free molecule, so a lower form may lie behind a barrier. A path may pass through such a form, and the values still count from the given one.", "the_layer_alone_in_rev-vdW-DF2": {"copies_by_their_bonds": {"N to 3 Ir": 6}}, "search": "The learned potential PET-MAD began 18 scans and 40 guesses with the bonds half made, tried tops in 80 further arrangements of the spectators, and refined the lowest. DFT tried 4 of its lowest paths, and a lower one may exist. Moves between sites, of the spectators too, are taken to be faster than the step.", "known_errors": ["Against 15 barriers of small molecules on Ru, Rh, Ir and NiAl, derived from measurements (three are those of functionals that match molecular beams, one of them RPBE), the mean absolute error was 0.41 eV (46% of the mean size) in rev-vdW-DF2, 0.50 (55%) in r²SCAN+rVV10, 0.35 (39%) in optB88-vdW and 0.16 (18%) in RPBE. On average rev-vdW-DF2 put the 7 from the gas 0.56 eV (77%) too low, the 5 splittings on the surface 0.29 eV (31%) too low and the 3 recombinations 0.28 eV (22%) too high. In rev-vdW-DF2, 29 differences between them of over 0.2 eV (0.87 on average) were 58% off, and 86% had the right sign. So rev-vdW-DF2 missed our pass mark (0.2 eV and 25%, with differences under 50% off and 85% right in sign). RPBE met it. Trends between faces are barely tested. No measured case had a halogen, a precursor or a large ligand, or was on Mo or a silicide.", "In all 26 whole reactions that were checked against tabulated enthalpies (of metal halides, carbonyls and RuO₄), all four methods put the way from the gaseous precursor to the film too far uphill, by a mean 1.6 to 1.9 eV a molecule (47% to 57% of the mean size). Their spread doesn't show this error, and how it's shared among the steps is unknown.", "That check is of clean faces. Among spectators only two values were checked, water's binding among O on Ru and CO's barrier to burning among O on Rh (with 0.44 of a layer, against the measured 0.5), and the mean absolute error was 0.18 eV (20% of the mean size) in rev-vdW-DF2, 0.33 (37%) in r²SCAN+rVV10, 0.18 (21%) in optB88-vdW and 0.27 (30%) in RPBE. These are too few for a pass.", "A lower arrangement may exist. A fragment that is no step's reactant has seldom had such a start.", "Of 161 random states and tops on covered faces, a search twice as long from another seed found one lower by over 0.1 eV for 29 (18%), by 1.12 eV at most, and only a higher one for 25. It found one for 1 of the 2 that had none.", "In 14 random cases with no spin in the narrower cells, VASP's r²SCAN+rVV10 gave the saddles' heights over their two ends within 0.008 eV of this program's on average (1.0% of their mean size), and 0.04 eV at worst."], "outcome": "The top is a saddle that was converged on DFT's forces, with a negative curvature along its mode. DFT relaxations from its two sides gave the structures before and after it. Those could stop at 0.05 eV/Å, so either may be a shelf and no true minimum.", "top_above_the_reactants_eV": {"covered": {"rev-vdW-DF2": 0.51, "r²SCAN+rVV10": 0.32, "optB88-vdW": 0.51, "RPBE": 1.21, "range": "0.89 eV, 140% of their mean size (0.19 eV without RPBE)"}}, "top_above_the_free_molecule_eV": {"covered": {"rev-vdW-DF2": -0.15, "r²SCAN+rVV10": -0.67, "optB88-vdW": -0.42, "RPBE": 1.75, "range": "2.42 eV, 324% of their mean size (0.52 eV without RPBE)", "signs": "differ, but only by RPBE's"}}, "top_above_the_products_eV": {"covered": {"rev-vdW-DF2": 1.12, "r²SCAN+rVV10": 1.19, "optB88-vdW": 1.04, "RPBE": 0.67, "range": "0.52 eV, 52% of their mean size (0.15 eV without RPBE)"}}, "reaction_energy_eV": {"covered": {"rev-vdW-DF2": -0.61, "r²SCAN+rVV10": -0.87, "optB88-vdW": -0.53, "RPBE": 0.54, "range": "1.41 eV, 221% of their mean size (0.34 eV without RPBE)", "signs": "differ, but only by RPBE's"}, "clean": {"rev-vdW-DF2": -1.1, "r²SCAN+rVV10": -1.9, "optB88-vdW": -0.82, "RPBE": 0.64}}, "rates": {"about": "By transition-state theory, at kT/h over the highest in free energy of the top and the two sides, with no tunnelling, diffusion or count of equivalent paths. Where two fragments meet, a constant is per site, and is to be multiplied by both coverages. The adsorbate's atoms vibrate harmonically on a rigid slab, with imaginary modes and those under 50 cm⁻¹ raised to that, which understates the entropy of what is loosely bound. They leave out the layer's own vibrations and the entropy of its arrangements.", "°C": [200, 300, 400], "forward": {"rev-vdW-DF2_zero_point_change_to_the_top_eV": -0.06, "rev-vdW-DF2_prefactor_over_the_top_at_300_°C_per_s": "9.2e+11", "log10_rate_constant_per_s": {"rev-vdW-DF2": [7.1, 8.0, 8.6], "r²SCAN+rVV10": [9.1, 9.6, 10.0], "optB88-vdW": [7.1, 8.0, 8.6], "RPBE": [-0.4, 1.8, 3.3], "range": [9.5, 7.8, 6.7], "range_without_RPBE": [2.0, 1.6, 1.4]}}, "backward": {"rev-vdW-DF2_zero_point_change_to_the_top_eV": -0.05, "rev-vdW-DF2_prefactor_over_the_top_at_300_°C_per_s": "5.6e+13", "log10_rate_constant_per_s": {"rev-vdW-DF2": [2.3, 4.3, 5.8], "r²SCAN+rVV10": [1.5, 3.7, 5.2], "optB88-vdW": [3.2, 5.0, 6.4], "RPBE": [7.1, 8.3, 9.1], "range": [5.6, 4.6, 3.9], "range_without_RPBE": [1.7, 1.3, 1.2]}}, "from_the_gas": {"about": "Of an ideal gas that is trapped at every collision, and then either leaves or takes this step, on 15 sites a nm². It assumes a free way to where the path begins, which may be a ready hole in the layer, so the real chance may be orders of magnitude lower.", "collisions_per_site_and_s_at_10_Pa": [3500.0, 3100.0, 2900.0], "log10_chance_per_collision_if_the_way_in_is_free": {"rev-vdW-DF2": [-4.3, -4.4, -4.5], "r²SCAN+rVV10": [0.0, -0.2, -0.7], "optB88-vdW": [-1.4, -2.1, -2.5], "RPBE": [-24.5, -21.2, -18.8], "range": [24.5, 21.0, 18.1], "range_without_RPBE": [4.3, 4.2, 3.8]}}}, "in_rev-vdW-DF2": {"apart": {"IrH(PF3)4*": "no bond to the slab", "Ir(PF3)4*": "Ir to 1 Ir; P to 1 Ir; Ir to a spectator's N", "H*": "H to 1 Ir"}, "along_the_path": {"before": {"eV_against_the_top_on_the_structures_mesh": -0.51, "parting_Ir1–H18_Å": 1.66, "bonded": "no bond to the slab"}, "top": {"eV_against_the_top_on_the_structures_mesh": 0.0, "parting_Ir1–H18_Å": 2.32, "bonded": "H to 1 Ir"}, "after": {"eV_against_the_top_on_the_structures_mesh": -0.05, "parting_Ir1–H18_Å": 2.77, "bonded": "Ir to 1 Ir; H to 2 Ir"}}, "at_the_top": {"bonds_to_the_slab_Å": {"H18–Ir(s)": [1.66]}, "own_bonds_Å": {"Ir1–P3": 2.25, "F2–P3": 1.59, "P3–F4": 1.58, "P3–F5": 1.57, "Ir1–P7": 2.25, "F6–P7": 1.57, "P7–F8": 1.58, "P7–F9": 1.58, "Ir1–P11": 2.21, "F10–P11": 1.56, "P11–F12": 1.56, "P11–F13": 1.56, "Ir1–P15": 2.26, "F14–P15": 1.57, "P15–F16": 1.58, "P15–F17": 1.58}, "bader_charge_e": 0.03, "bader_charges_e": {"Ir1": -0.23, "F2": -0.79, "P3": 2.42, "F4": -0.81, "F5": -0.8, "F6": -0.8, "P7": 2.43, "F8": -0.79, "F9": -0.8, "F10": -0.78, "P11": 2.59, "F12": -0.78, "F13": -0.78, "F14": -0.8, "P15": 2.43, "F16": -0.79, "F17": -0.81}, "work_function_eV": {"the_layer_alone": 5.92, "with_it": 5.33}, "wavenumbers_cm-1": "497i 18 21 28 42 44 49 54 58 59 64 68 95 100 108 110 163 181 183 187 190 208 215 217 219 240 241 266 334 334 351 360 364 366 372 373 377 478 479 486 513 787 790 799 805 811 824 831 835 841 883 885 888 1718", "to_the_nearest_spectators_Å": ["F5–N(l) 3.09", "F14–N(l) 3.10", "F17–N(l) 3.30"], "structure_Å": "Ir1 0.00 0.00 3.46; F2 -0.95 2.71 4.89; P3 -0.62 2.17 3.44; F4 -1.94 2.69 2.76; F5 0.35 3.34 3.03; F6 2.71 -1.96 3.11; P7 2.19 -0.53 3.52; F8 2.82 -0.50 4.97; F9 3.30 0.33 2.81; F10 -1.37 0.31 6.40; P11 -0.02 0.04 5.67; F12 0.89 1.08 6.39; F13 0.43 -1.25 6.43; F14 -3.10 -1.32 3.10; P15 -1.60 -1.59 3.51; F16 -1.91 -2.12 4.97; F17 -1.42 -3.00 2.84; H18 0.52 -1.06 1.46; Ir(s) 0.00 0.03 0.31; N(l) 2.73 3.13 1.08; N(l) -4.06 0.83 1.08; N(l) -4.08 -3.91 1.11"}}, "notes": ["On the clean face's lowest proposed path DFT found no saddle, as it only falls towards the products, so there is no top to compare.", "Ir(PF3)4* is bound differently on the clean face (Ir to 3 Ir; F to 1 Ir (×3); P to 1 Ir (×3)), so the two faces' values are of unlike states.", "Some of the clean face's values are from a cell of another width.", "In RPBE the reactant lies above the free molecule at this structure, so barriers and rates from that state mean little there."], "doubts": ["The barrier to getting through the layer from the gas has no estimate here, and may be what limits this step.", "Some of these results are doubtful; see the notes after them."], "notes_on_the_results": {"doubts": ["In rev-vdW-DF2 1 of 6 starts of IrH(PF3)4* didn't stay as they were. The lowest of those became IrH(PF3)3* + PF3*, 1.61 eV below the given state, which may be short-lived.", "In rev-vdW-DF2 2 of 4 starts of IrH(PF3)4* on the clean face didn't stay as they were. The lowest of those became Ir(PF3)3* + PF3* + H*, 3.30 eV below the given state, which may be short-lived.", "In rev-vdW-DF2 2 of 5 starts of Ir(PF3)4* didn't stay as they were. The lowest of those became Ir(PF2)(PF3)2* + PF3* + F*, 1.67 eV below the given state, which may be short-lived.", "In rev-vdW-DF2 1 of 3 starts of Ir(PF3)4* on the clean face didn't stay as they were. The lowest of those became Ir(PF2)(PF3)2* + PF3* + F*, 1.99 eV below the given state, which may be short-lived.", "In rev-vdW-DF2 the minimum just after the top is shallow, and lies about 1.06 eV above the products' own states. The way on from there wasn't followed, so the barrier may be too low."]}, "run_times": ["a search for a fragment's layers with the learned potential PET-MAD (181 atoms): 3,808 s on 16 vCPUs (Intel Xeon).", "anneals by molecular dynamics, and relaxations with a learned potential, and not DFT (156 atoms): 113 s on one shared H100.", "relaxations with a learned potential, and not DFT (156 atoms): 1 s on one shared H100.", "rev-vdW-DF2 relaxation of a slab in our DFT code, 4 runs (156 atoms): 243 to 303 s each on 16 vCPUs (AMD EPYC, Intel Xeon).", "a run of our DFT code that needed more memory, 3 runs (156 to 174 atoms): 254 to 493 s each on 16 vCPUs (AMD EPYC, Intel Xeon).", "rev-vdW-DF2 single point on a slab in our DFT code, with a search for lower electronic states, 3 runs (156 to 174 atoms): 743 to 1,382 s each on 32 vCPUs (AMD EPYC, Intel Xeon).", "a search for a fragment's poses with the learned potential PET-MAD (168 atoms): 2,019 s on 16 vCPUs (AMD EPYC).", "a search for a step's saddles with the learned potential PET-MAD, 2 runs (168 to 174 atoms): 2,357 to 5,180 s each on 16 vCPUs (AMD EPYC).", "a search for a fragment's poses among spectators with the learned potential PET-MAD (174 atoms): 636 s on 16 vCPUs (AMD EPYC).", "rev-vdW-DF2 search for a saddle and its ends in our DFT code, with the learned potential PET-MAD choosing the steps (174 atoms): 22,947 s on 16 vCPUs (AMD EPYC).", "r²SCAN+rVV10 single point on a slab in our DFT code, with a search for lower electronic states, 2 runs (156 to 174 atoms): 951 to 2,806 s each on 16 vCPUs (AMD EPYC, Intel Xeon).", "optB88-vdW single point on a slab in our DFT code, with a search for lower electronic states, 2 runs (156 to 174 atoms): 227 to 340 s each on 16 vCPUs (AMD EPYC, Intel Xeon).", "RPBE single point on a slab in our DFT code, with a search for lower electronic states, 2 runs (156 to 174 atoms): 214 to 261 s each on 16 vCPUs (AMD EPYC, Intel Xeon).", "rev-vdW-DF2 single point on a slab in our DFT code, with a search for lower electronic states (156 atoms): 124 s on 16 vCPUs (Intel Xeon).", "rev-vdW-DF2 force constants of an adsorbate by finite differences in our DFT code, 3 runs (174 atoms): 2,368 to 3,260 s each on 16 vCPUs (AMD EPYC, Intel Xeon)."]}